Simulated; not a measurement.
{"formula": "WO2F", "space_group": "Pc", "property": "band gap", "method": {"name": "HSE06, without phonons or spin–orbit coupling", "program": "dft", "known_error": "In our one test on a magnet of a 4d or 5d metal HSE06's gap was about 2 eV wider than the measured one, and in 44 magnetic insulators of 3d metals it missed by 0.7 eV on average."}, "notes": ["Whether the gap is direct is judged in the zone of the magnetic cell, which is twice as large as the crystal's primitive cell and folds its bands.", "Spin–orbit coupling, which is left out, may change this gap.", "An atomic sphere holds only a third to three quarters of a 4d or 5d ion's spin.", "The remaining notes are on the crystal's structure and ground state.", "The gap in r²SCAN+U may be too narrow, but a U on Mo or W can also open a gap in a crystal that is really a metal.", "The magnetic orders were compared without spin–orbit coupling, which is strong on W, and can change which is lowest.", "r²SCAN+U can choose the wrong magnetic order, or give one to a crystal that really has none.", "A U can give moments to a compound with one d electron that really has none, as it does the metal SrVO₃, and VO₂, whose ions really pair.", "With a U, an order of the d orbitals can distort a crystal far more than it really does."], "caution": "The crystal's structure or ground state is in some doubt; see the notes after the results.", "values": {"band_gap_eV": 0.29, "gap_type": "indirect, but nearly direct", "least_direct_gap_eV": 0.31, "band_gap_with_spin_orbit_eV": null, "sizes_of_the_largest_moments_within_atomic_spheres_μB": {"W": 0.4}}, "structure": {"cell": {"a": 5.536, "b": 5.561, "c": 9.344, "beta": 126.29}, "sites": [["W", "2a", 0, 0.2233, 0], ["W", "2a", 0.4446, 0.2761, 0.4994], ["O", "2a", 0.1778, 0.0429, 0.4987], ["O", "2a", 0.2297, 0.25, 0.2543], ["O", "2a", 0.2395, 0.4558, 0.9977], ["O", "2a", 0.7143, 0.2511, 0.7456], ["F", "2a", 0.6878, 0.0219, 0.0011], ["F", "2a", 0.7453, 0.4992, 0.0024]], "relaxed_in": "r²SCAN+U (U = 3 eV on W)", "starting_structure": "a calculated one from the Alexandria database"}, "ground_state": {"method": "r²SCAN+U", "program": "dft", "energy_above_hull_meV_per_atom": 0, "band_gap_eV": 0.89, "band_gap_with_spin_orbit_eV": 0.73, "magnetic_order": "antiferromagnetic"}, "notes_on_the_results": {"notes": ["HSE06 with spin–orbit coupling isn't set up here for magnets. The change that the coupling makes in r²SCAN+U would leave a gap of 0.13 eV, but what it does to this partly filled shell there needn't hold in HSE06.", "The remaining notes are on the crystal's structure and ground state.", "The crystal's structure is within 0.1 Å of space group Pmn2_1.", "The crystal's relaxation began in space group Cc with 8 atoms in the primitive cell, and didn't keep that symmetry.", "The lowest calculated mixture of competing phases rests on the fitted energy of W, with which that metal's compounds are usually off by 0.1 eV for each of its atoms, and seldom by over 0.3. Alloys and other metal-rich compounds of W are left out in r²SCAN+U, and one of them might lower the mixture.", "Against the structure on which the magnetic orders were first compared, the lowest one's relaxation shifts atoms by up to 0.32 Å.", "The ground state's band edges weren't searched for again with spin–orbit coupling, so its gap with that may be too wide."]}, "run_times": {"this_property": ["HSE06 single point with band energies, 3 runs (32 atoms, 3×3×3 k-mesh, spin-polarised): from 1.8 min (bands at 9 k-points) to 2.2 min (bands at 7 k-points) on 32 vCPUs (AMD EPYC), summing to 6.0 min.", "PBEsol+U single point, 2 runs (32 atoms, 8 k-points, spin-polarised): 18 s each on 4 vCPUs (AMD EPYC).", "PBEsol+U search for the lowest filling of the orbitals (32 atoms, 8 k-points, spin-polarised, light settings): 2.5 min on 4 vCPUs (AMD EPYC).", "Together these used 3.4 vCPU-hours."]}}